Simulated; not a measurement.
{"formula": "MgAgSb", "space_group": "F-43m", "property": "relaxed structure and formation energy", "method": {"name": "r²SCAN", "program": "dft", "known_error": "On compounds other than oxides and halides in our tests, it missed measured formation enthalpies by 0.06 eV per atom and volumes by 1.6% on average. Its competing phases and elements may have used any of our builds. Put on one zero, their energies agreed within 0.13 meV per atom in nine of ten, but about one magnetic run in fifty ended in another state."}, "notes": ["A learned potential took the relaxation's first steps, and DFT finished it. No distortion of lower symmetry was looked for, except any that an order of spins or orbitals brings, so the crystal may be unstable against one.", "The values with spin–orbit coupling rest on a further run, with no atom moved. All the others leave it out.", "The hull is built from a list of measured and predicted phases of these elements, in the same method. Most of those were relaxed by a learned potential and then loosely by DFT, which in a few left the potential's cell as it was.", "In our tests the cohesive energies of 22 transition metals missed by 0.4 eV per atom on average, and a compound carries its elements' errors in proportion.", "A crystal with this formula and space group has been made, but this one began from another, predicted structure, and needn't have the same arrangement of atoms.", "The formation energy is relative to hcp Mg, fcc Ag and rhombohedral Sb.", "With spin–orbit coupling a gap in r²SCAN is usually too narrow, so it needn't be nearer the real one than the gap without."], "caution": "Some of these results are doubtful; see the notes after them.", "structure": {"cell": {"a": 6.659}, "sites": [["Mg", "4a", 0, 0, 0], ["Ag", "4b", 0.5, 0.5, 0.5], ["Sb", "4c", 0.25, 0.25, 0.25]], "relaxed_in": "r²SCAN", "before_relaxation": {"source": "a calculated one from the Open Quantum Materials Database", "space_group": "F-43m", "cell": {"a": 6.685}, "sites": [["Mg", "4a", 0, 0, 0], ["Ag", "4b", 0.5, 0.5, 0.5], ["Sb", "4c", 0.25, 0.25, 0.25]]}}, "values": {"formation_energy_eV_per_atom": -0.253, "energy_above_hull_meV_per_atom": 35, "cohesive_energy_eV_per_atom": 2.63, "band_gap_eV": 0.66, "gap_is_direct": false, "least_direct_gap_eV": 0.7, "density_g_per_cm3": 5.71, "volume_Å3_per_atom": 24.6, "magnetic_order": "none", "formation_energy_with_spin_orbit_eV_per_atom": -0.251, "band_gap_with_spin_orbit_eV": 0.5, "least_direct_gap_with_spin_orbit_eV": 0.55, "dimensions_of_bonding": 3, "is_polar": false, "nearest_neighbours_Å": {"Ag–Sb": 2.88, "Mg–Sb": 2.88}, "neighbours": {"Mg": "4 Sb at 2.88 Å and 6 Ag at 3.33 Å", "Ag": "4 Sb at 2.88 Å and 6 Mg at 3.33 Å", "Sb": "4 Mg at 2.88 Å and 4 Ag at 2.88 Å"}, "lowest_mixture_of_other_formulas": [{"formula": "Mg3Sb2", "space_group": "Ia-3", "share_of_atoms": 0.556, "formation_energy_eV_per_atom": -0.517, "structure_is_from": "the Materials Project"}, {"formula": "Ag", "share_of_atoms": 0.333}, {"formula": "Sb", "share_of_atoms": 0.111}], "energy_above_that_mixture_meV_per_atom": 35}, "measured": ["Measured on MgAgSb (I-4c2): band gap 0.16 eV (estimate from experiment).", "Measured on MgAgSb (I-4c2): volume 22.27 Å³/atom (diffraction)."], "notes_on_the_results": {"notes": ["With a gap as narrow as this crystal's, r²SCAN can put the wrong valley lowest, as it does in Ge.", "Another structure of this formula, one from the Materials Project in space group F-43m too but with its atoms arranged differently, lies 15 meV per atom below the crystal. That structure has a formation energy of −0.268 eV per atom and 23.0 Å³ per atom, and is listed with 3 atoms in its primitive cell. On its own mesh of k-points, that structure's gap is zero in r²SCAN.", "The Mg₃Sb₂ in the mixture lies 21 meV per atom below its usual form, which is in space group P-3m1 (COD 1539534).", "Another structure of this formula, a measured one (COD 1543081) in space group I-4c2, lies 12 meV per atom below the crystal.", "No moments survive from a start with parallel spins.", "The band gap is indirect, from Γ to L. The least direct gap lies at Γ.", "Without spin–orbit coupling, a narrow gap in r²SCAN of a compound of Sb, Te, Hg or Tl can be too wide as well as too narrow."]}, "run_times": {"relaxation_and_ground_state": ["The learned potential PET-MAD, first guess at the structure, which DFT may not use (3 atoms): 14 s on 4 vCPUs (AMD EPYC).", "r²SCAN single point, 3 runs (3 atoms): from 4 s (6×6×6 k-mesh) to 10 s (8×8×8 k-mesh) on 4 vCPUs (Intel Xeon), summing to 20 s.", "r²SCAN relaxation (3 atoms, 6×6×6 k-mesh, 2 steps): 6 s on 4 vCPUs (Intel Xeon).", "r²SCAN single point with band energies, 4 runs (3 atoms, 7×7×7 k-mesh): from 4 s (bands at 16 k-points) to 8 s (bands at 72 k-points) on 4 vCPUs (Intel Xeon), summing to 22 s.", "r²SCAN+SOC single point with band energies, 2 runs (3 atoms, 6×6×6 k-mesh): 8 s (bands at 7 k-points) and 8 s (with a search for the band edges over many further k-points) on 4 vCPUs (Intel Xeon).", "Together these used 5.2 vCPU-minutes."]}}